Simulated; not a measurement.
{"formula": "MnGeO3", "space_group": "R-3", "property": "lattice thermal conductivity", "of": {"temperature_K": 600}, "method": {"name": "the phonons' Boltzmann equation with three-phonon, four-phonon and isotope scattering but none by spins, and wave-like tunnelling between branches, on forces from r²SCAN+U", "program": "The DFT code, phono3py 4.13 and FourPhonon 1.3, with our own scripts for the force constants", "known_error": "In our test of r²SCAN near 300 K on 7 crystals with such strongly damped phonons, it was typically a factor of 1.4 from the measured value, and mostly too low. None of those was a metal or a magnet, or held hydrogen."}, "notes": ["The conductivity is a mean over directions, for the perfect lattice as it is at 0 K, whether or not that survives to this temperature.", "The force constants were fitted to the forces in 142 randomly displaced supercells, with Born charges found by perturbation theory with PBEsol+U, on the crystal as relaxed in that, with a U of 3.9 eV on Mn.", "The forces are those of the antiferromagnetic state that was calculated, at 0 K. Heat that the spins carry is left out, and so is their scattering of phonons. That scattering would lower the lattice's part, above all where the spins are disordered. In our test at 300 K, MnF₂, MnO and MnTe, and NiO and Fe₂O₃ with a U, came out at 0.7 to 1.4 times their measured conductivities, but Cr₂O₃ at 3.4 times.", "The strongest bonds set the cubic forces' share, which says little of a loosely held atom.", "The carriers' medians are weighted by the heat that each mode carries, and that of the free path needn't be the product of the other two. These medians follow whichever modes still carry the heat, so more scattering can raise them.", "Branches are counted from the lowest at each wavevector.", "The phonons' mesh has 1,089 wavevectors, and a listed mode's share of the heat is that of all its equivalent wavevectors together. The modes nearest Γ also stand for the longer waves that the mesh misses, so their shares, and those of the lowest frequencies, depend on the mesh.", "Tunnelling between branches is in the conductivity, and is left out of the shares of the heat and of the medians.", "The grains' walls are taken to scatter every phonon. The values by axis within one grain have the bulk crystal's tunnelling.", "The heat capacity and the diffusivity too are the vibrations' alone.", "Wavevectors q are in the reciprocal axes of the conventional cell.", "The remaining notes are on the crystal's structure and ground state.", "The measured crystal that matches it was made under high pressure, and may be only metastable at normal pressure.", "In our tests on oxides of divalent Mn or Ni, the gap in r²SCAN with a U was mostly too narrow, by up to 1.8 eV.", "r²SCAN+U can choose the wrong magnetic order, or give one to a crystal that really has none."], "caution": "Some of these results are doubtful; see the notes after them.", "values": {"conductivity_W_per_m_K": 5.1, "conductivity_by_axis_W_per_m_K": {"a": 5.7, "b": 5.7, "c": 4.0}, "isotopically_pure_conductivity_W_per_m_K": 5.1, "conductivity_in_100_nm_grains_W_per_m_K": 3.9, "conductivity_by_axis_within_one_100_nm_grain_W_per_m_K": {"a": 4.3, "b": 4.3, "c": 3.0}, "frequency_below_which_heat_is_carried_in_100_nm_grains_cm-1": {"50%": 95, "90%": 261}, "percent_of_heat_by_the_lowest_three_branches_in_100_nm_grains": 76, "lattice_thermal_diffusivity_mm2_per_s": 1.4, "isochoric_heat_capacity_MJ_per_m3_K": 3.64, "heat_carriers": {"median_free_path_nm": 22, "median_speed_km_per_s": 3.8, "median_lifetime_ps": 5.0, "percent_of_heat_capacity_that_carries_half_the_heat": 0.6}, "frequency_below_which_heat_is_carried_cm-1": {"50%": 78, "90%": 224}, "percent_of_heat_by_frequency_cm-1": {"0 to 50": 17, "50 to 100": 47, "100 to 150": 18, "150 to 200": 5, "200 to 250": 4, "250 to 300": 2, "300 to 350": 1, "350 to 400": 1, "over 400": 4}, "percent_of_heat_by_branch": {"1": 19, "2": 32, "3": 30, "4": 1, "5": 2, "6": 2, "7 to 30": 13}, "modes_that_carry_the_most_heat": [{"branch": 3, "at": "q = (1/11, 0, 0)", "equivalent_wavevectors": 6, "frequency_cm-1": 54, "speed_km_per_s": 7.7, "lifetime_ps": 22, "percent_of_heat": 10.4}, {"branch": 2, "at": "q = (1/11, 0, 0)", "equivalent_wavevectors": 6, "frequency_cm-1": 29, "speed_km_per_s": 4.2, "lifetime_ps": 26, "percent_of_heat": 3.8}, {"branch": 2, "at": "q = (1/11, 0, 1/3)", "equivalent_wavevectors": 6, "frequency_cm-1": 43, "speed_km_per_s": 4.1, "lifetime_ps": 23, "percent_of_heat": 3.1}, {"branch": 3, "at": "q = (0, 0, 1/3)", "equivalent_wavevectors": 2, "frequency_cm-1": 53, "speed_km_per_s": 6.7, "lifetime_ps": 19, "percent_of_heat": 2.9}, {"branch": 2, "at": "q = (0, 1/11, 1/3)", "equivalent_wavevectors": 6, "frequency_cm-1": 43, "speed_km_per_s": 4.0, "lifetime_ps": 23, "percent_of_heat": 2.9}, {"branch": 1, "at": "q = (0, 1/11, 1/3)", "equivalent_wavevectors": 6, "frequency_cm-1": 40, "speed_km_per_s": 4.4, "lifetime_ps": 17, "percent_of_heat": 2.5}, {"branch": 3, "at": "q = (1/11, 0, 1/3)", "equivalent_wavevectors": 6, "frequency_cm-1": 71, "speed_km_per_s": 6.8, "lifetime_ps": 6.3, "percent_of_heat": 2.2}, {"branch": 3, "at": "q = (1/11, 1/11, 0)", "equivalent_wavevectors": 6, "frequency_cm-1": 93, "speed_km_per_s": 7.3, "lifetime_ps": 6.5, "percent_of_heat": 2.2}], "heat_capacity_weighted_anharmonic_linewidth_percent_of_frequency": 4.0, "cubic_forces_at_classical_thermal_displacements_percent_of_harmonic": 18, "four_phonon_percent_of_heat_carrying_phonons_scattering": 11, "tunnelling_percent_of_conductivity": 12}, "structure": {"cell": {"a": 5.021, "c": 14.395}, "sites": [["Mn", "6c", 0, 0, 0.1363], ["Ge", "6c", 0, 0, 0.3427], ["O", "18f", 0.0128, 0.3824, 0.9261]], "relaxed_in": "r²SCAN+U (U = 1.7 eV on Mn)", "starting_structure": "a measured one from the Crystallography Open Database"}, "ground_state": {"method": "r²SCAN+U", "program": "dft", "energy_above_hull_meV_per_atom": 0, "magnetic_order": "antiferromagnetic"}, "notes_on_the_results": {"notes": ["The conductivity would be 11% higher without four-phonon scattering, and unchanged in the relaxation-time approximation.", "Our own correction for the longest sound waves, which phono3py's mesh samples poorly, gives 12% of the conductivity.", "Tunnelling isn't calculated again for the mean values without four-phonon scattering, with one isotope of each element and in grains, but is held at 0.61 W/(m K).", "By the fitted force constants, the lowest optical mode at Γ is 160 cm⁻¹, moving the atoms mostly along c, with 80% of its kinetic energy on Mn and 19% on Ge; and the lowest mode of the waves that double the cell, at q = (0, 0, 3/2), is 78 cm⁻¹, moving the atoms mostly perpendicular to c, with 55% of its kinetic energy on Ge, 28% on O and 17% on Mn.", "At 600 K its phonons are strongly damped. Heat then also shifts their frequencies, which is left out, and can change the value by a third or more.", "A separate calculation of its harmonic spectrum, by frozen waves, found no imaginary mode at its own wavevectors."]}, "run_times": {"this_property": ["Drawing of randomly displaced supercells: 2 s on 4 vCPUs (AMD EPYC).", "r²SCAN+U single point, 114 runs (spin-polarised): from 10 s (50 atoms, 6 k-points) to 35 s (50 atoms, 12 k-points) on 16 vCPUs, summing to 30 min.", "r²SCAN+U single point, 32 runs (spin-polarised): from 18 s (30 atoms, 9 k-points) to 30 s (30 atoms, 12 k-points) on 4 vCPUs (AMD EPYC), summing to 13 min.", "PBEsol+U single point, 2 runs (10 atoms, spin-polarised): 9 s (98 k-points) and 25 s (432 k-points) on 4 vCPUs (AMD EPYC).", "PBEsol+U relaxation (10 atoms, 98 k-points, spin-polarised, 5 steps): 15 s on 4 vCPUs (AMD EPYC).", "PBEsol+U single point with band energies (10 atoms, 432 k-points, bands at 91 k-points, spin-polarised): 16 s on 16 vCPUs (AMD EPYC).", "PBEsol+U single point with band energies, 2 runs (10 atoms, 432 k-points, spin-polarised): 22 s (bands at 10 k-points) and 26 s (bands at 7 k-points) on 4 vCPUs (AMD EPYC).", "PBEsol+U DFPT permittivity and Born charges with their ground state (10 atoms, 162 k-points, 648-point k-mesh for the field's response in a reduced basis, 1,944-point k-mesh for the sum of the electric susceptibility, spin-polarised): 2.9 min on 16 vCPUs (AMD EPYC).", "phono3py and FourPhonon, phonon Boltzmann transport with three-phonon scattering and randomly sampled four-phonon processes, after a fit of force constants to given forces (10 atoms, 1,089 three-phonon q-points): 4.5 min on 16 vCPUs (AMD EPYC).", "Together these used 11 vCPU-hours."]}}